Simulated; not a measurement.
{"formula": "Ni2InTaO6", "space_group": "R3", "property": "magnetic ordering temperature, exchange couplings and magnons", "method": {"name": "r²SCAN+U (U = 2.4 eV on Ni) fit to collinear orders' energies, with a classical Monte Carlo", "program": "The DFT code and UppASD 6.0.2", "known_error": "On oxides and fluorides with a U it was mostly too low, and came within a quarter of the measured ordering temperature for 7 of 9 in our first test but only 1 of 11 in a second, where it gave 0.1 to 2 times the measured one, and it was far too high for a ferromagnetic iodide."}, "notes": ["The couplings are from the energies of collinear orders, with the relaxed crystal held. 14 runs were made, in cells of up to 20 atoms. The k-meshes have 48 to 98 points.", "The Curie–Weiss temperature is much rougher than an ordering temperature, and can have the wrong sign where couplings compete.", "A coupling's neighbours are the number of such pairs that an atom of its first site has, on average.", "With the same couplings, quantum spins S would have mean-field and Curie–Weiss temperatures (S + 1)/S times as large as these classical ones.", "With a U the couplings and magnons may still be too strong. Classical spins order too low, which can hide that in the temperature.", "An element's sites are numbered as they come in the structure.", "The values leave out spin–orbit coupling.", "The remaining notes are on the crystal's structure and ground state.", "In our tests on oxides of divalent Mn or Ni, the gap in r²SCAN with a U was mostly too narrow, by up to 1.8 eV.", "r²SCAN+U can choose the wrong magnetic order, or give one to a crystal that really has none."], "caution": "Some of these results are doubtful; see the notes after them.", "values": {"curie_temperature_K": 40, "mean_field_temperature_K": 66, "curie_weiss_temperature_K": -75, "model_keeps_the_order": true, "magnon_bandwidth_meV": 19, "mean_spins_with_what_they_induce_μB": {"Ni1": 2.0, "Ni2": 2.0}, "chief_couplings": [{"pair": "Ni1–Ni2", "distance_Å": 3.82, "neighbours": 3, "spins": "opposed", "J_meV": -4.94}, {"pair": "Ni1–Ni2", "distance_Å": 3.82, "neighbours": 3, "spins": "opposed", "J_meV": -1.12}, {"pair": "Ni2–Ni2", "distance_Å": 5.21, "neighbours": 6, "spins": "parallel", "J_meV": 0.09}, {"pair": "Ni1–Ni1", "distance_Å": 5.6, "neighbours": 6, "spins": "parallel", "J_meV": -0.5}]}, "structure": {"cell": {"a": 5.21, "c": 14.154}, "sites": [["Ni", "3a", 0, 0, 0], ["Ni", "3a", 0, 0, 0.4992], ["In", "3a", 0, 0, 0.7072], ["Ta", "3a", 0, 0, 0.2025], ["O", "9b", 0.0112, 0.7142, 0.1029], ["O", "9b", 0.0229, 0.3419, 0.2645]], "relaxed_in": "r²SCAN+U (U = 2.4 eV on Ni)", "starting_structure": "a calculated one from the Alexandria database"}, "ground_state": {"method": "r²SCAN+U", "program": "dft", "energy_above_hull_meV_per_atom": 41, "magnetic_order": "ferrimagnetic"}, "notes_on_the_results": {"notes": ["They are fitted to E = −Σ J e·e over pairs of unit vectors, so a positive J favours parallel spins. There are 7 couplings, out to 6.5 Å, which take in those of longer bonds. Of the couplings, 3 are too small to tell from none, and taken as none. The fit has no separate term for one bond within that reach, at 6.47 Å, so its coupling is either missing or taken in by others. The fit misses the energies by 0.08 meV per spin, where those energies span 18 meV per spin.", "All of one atom's couplings add up to: Ni1 +15.2, Ni2 +18.7 meV. In such a sum each counts as positive where it favours this order. In the model, parallel spins lie 18 meV per spin above this order, with the structure held.", "In the model this order is stable against every small turn, so no spiral, canting or other order lies lower.", "The magnons are from linear spin-wave theory without anisotropy, and long waves travel at 5.8 km/s in the fastest direction and 3.4 in the slowest.", "The remaining notes are on the crystal's structure and ground state.", "Its opposed Ni moments are equal, as in an antiferromagnet, and it counts as ferrimagnetic only because no symmetry relates their sites."]}, "run_times": {"this_property": ["r²SCAN+U single point, 7 runs (spin-polarised): from 14 s (10 atoms, 98 k-points) to 29 s (20 atoms, 49 k-points) on 4 vCPUs (AMD EPYC), summing to 2.1 min.", "r²SCAN+U single point, 7 runs (20 atoms, 48 k-points, spin-polarised): 12 to 19 s each on 16 vCPUs (AMD EPYC), summing to 1.8 min.", "UppASD, classical Heisenberg Monte Carlo temperature scan with the model's ground state and spin waves (2 spins and 12 couplings per cell, supercells of some thousands of spins): 29 s on 16 vCPUs (AMD EPYC).", "Together these used 45 vCPU-minutes."]}}